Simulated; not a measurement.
{"formula": "NbFeCoGa", "space_group": "F-43m", "property": "relaxed structure and formation energy", "method": {"name": "r²SCAN", "program": "dft", "known_error": "On magnetic metals in our tests, it missed measured formation enthalpies by 0.08 eV per atom and volumes by 2% on average. Its competing phases and elements may have used any of our builds. Put on one zero, their energies agreed within 0.13 meV per atom in nine of ten, but about one magnetic run in fifty ended in another state."}, "notes": ["A learned potential took the relaxation's first steps, and DFT finished it. No distortion of lower symmetry was looked for, except any that an order of spins or orbitals brings, so the crystal may be unstable against one.", "The hull is built from a list of measured and predicted phases of these elements, in the same method. Most of those were relaxed by a learned potential and then loosely by DFT, which in a few left the potential's cell as it was.", "In our tests the cohesive energies of 22 transition metals missed by 0.4 eV per atom on average, and a compound carries its elements' errors in proportion.", "The states at the Fermi level are averaged over about 0.1 eV.", "Our list of phases has no other structure of this formula, so none was compared.", "r²SCAN puts the magnetic metals Cr, Fe and Co too low in energy beside many of their compounds, so one that has been made can seem unstable, most of all where that element is among its competing phases. In our tests, the formation energies of CoSb, Co₂P, Zr₂Co, HfCo₂, FeGe, FeSi and Cr₃Si lay about 0.1 to 0.2 eV per atom above measured ones, but those of Pt's alloys with Cr or Fe (CrPt₃, FePt, FePt₃ and Fe₃Pt) lay about as far below.", "r²SCAN can give a metal moments that are too large, or that the real one lacks, and can choose the wrong order."], "caution": "Some of these results are doubtful; see the notes after them.", "structure": {"cell": {"a": 5.953}, "sites": [["Nb", "4a", 0, 0, 0], ["Fe", "4c", 0.25, 0.25, 0.25], ["Co", "4d", 0.75, 0.75, 0.75], ["Ga", "4b", 0.5, 0.5, 0.5]], "relaxed_in": "r²SCAN", "before_relaxation": {"source": "a calculated one from the Open Quantum Materials Database", "space_group": "F-43m", "cell": {"a": 5.938}, "sites": [["Nb", "4a", 0, 0, 0], ["Fe", "4c", 0.25, 0.25, 0.25], ["Co", "4d", 0.75, 0.75, 0.75], ["Ga", "4b", 0.5, 0.5, 0.5]]}}, "values": {"formation_energy_eV_per_atom": -0.235, "energy_above_hull_meV_per_atom": 86, "cohesive_energy_eV_per_atom": 4.9, "band_gap_eV": 0.0, "states_at_fermi_level_per_eV_per_atom": 0.32, "unenhanced_sommerfeld_coefficient_mJ_per_K2_per_mol_of_atoms": 0.76, "density_g_per_cm3": 8.73, "volume_Å3_per_atom": 13.18, "magnetic_order": "antiferromagnetic", "kind_of_order_is_decided_in_this_method": true, "net_moment_μB_per_formula_unit": 0.0, "dimensions_of_bonding": 3, "is_polar": false, "nearest_neighbours_Å": {"Fe–Ga": 2.58, "Nb–Co": 2.58, "Nb–Fe": 2.58}, "neighbours": {"Nb": "4 Fe at 2.58 Å, 4 Co at 2.58 Å and 6 Ga at 2.98 Å", "Fe": "4 Nb at 2.58 Å, 4 Ga at 2.58 Å and 6 Co at 2.98 Å", "Co": "4 Nb at 2.58 Å, 4 Ga at 2.58 Å and 6 Fe at 2.98 Å", "Ga": "4 Fe at 2.58 Å, 4 Co at 2.58 Å and 6 Nb at 2.98 Å"}, "lowest_mixture_of_other_formulas": [{"formula": "Fe9Co7", "space_group": "Pm-3m", "share_of_atoms": 0.421, "formation_energy_eV_per_atom": -0.205, "structure_is_from": "the Materials Project"}, {"formula": "Nb2CoGa3", "space_group": "P6_3/mmc", "share_of_atoms": 0.276, "formation_energy_eV_per_atom": -0.386, "structure_is_from": "Alexandria"}, {"formula": "Nb3Ga2", "space_group": "P4/mbm", "share_of_atoms": 0.263, "formation_energy_eV_per_atom": -0.449, "structure_is_from": "the Materials Project"}, {"formula": "Fe2Co3Ga", "space_group": "P-3m1", "share_of_atoms": 0.04, "formation_energy_eV_per_atom": -0.25, "structure_is_from": "Alexandria"}], "energy_above_that_mixture_meV_per_atom": 86}, "notes_on_the_results": {"notes": ["The formation energy is relative to bcc Nb, ferromagnetic bcc Fe, ferromagnetic fcc Co (lower in r²SCAN than its usual form) and α-Ga.", "In its magnetic order, a distortion strains the crystal by up to 2.5%, which is averaged out in the structure that is given."]}, "run_times": {"relaxation_and_ground_state": ["The learned potential PET-OMat, first guess at the structure, which DFT may not use (4 atoms): 12 s on 4 vCPUs (AMD EPYC).", "r²SCAN single point, 19 runs: from 4 s (4 atoms, 6×6×6 k-mesh, spin-polarised) to 67 s (16 atoms, 216 k-points, spin-polarised, light settings) on 4 vCPUs (AMD EPYC), summing to 4.8 min.", "r²SCAN relaxation, 3 runs (4 atoms, 9×9×9 k-mesh, spin-polarised): from 8 s (5 steps) to 34 s (6 steps) on 4 vCPUs, summing to 51 s.", "r²SCAN relaxation, 7 runs (spin-polarised): from 9 s to 31 s (both of those: 4 atoms, 16×16×16 k-mesh, 4 steps) on 16 vCPUs, summing to 1.8 min.", "r²SCAN single point (4 atoms, 8×8×8 k-mesh, spin-polarised, light settings): 7 s on 4 vCPUs (AMD EPYC).", "r²SCAN single point with band energies (8 atoms, 768 k-points, bands at 207 k-points, spin-polarised): 24 s on 16 vCPUs (AMD EPYC).", "Together these used 58 vCPU-minutes."]}}